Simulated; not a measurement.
{"formula": "La2Pd2Pt5Sb", "space_group": "P4/mbm", "property": "electric field gradients and quadrupole couplings", "method": {"name": "r²SCAN", "program": "our DFT code", "known_error": "These runs use's own PAW data, which differ from the ground state's."}, "notes": ["The gradients are for atoms at rest. Vzz is the tensor's principal value of largest size. A coupling is the size of eQVzz/h, for the isotope's tabulated quadrupole moment Q (Stone, IAEA, INDC(NDS)-0833, 2021). A site's number counts its element's sites in the structure's order.", "Spin–orbit coupling is left out, which can move the gradients at and beside Pt and Sb. In our tests it moved some heavy elements' by next to nothing, and Bi's in Bi₂Se₃ by over half."], "caution": "Some of these results are doubtful; see the notes after them.", "values": {"sites": {"La": {"Vzz_1e21_V_per_m2": 1.22, "asymmetry": 0.94, "isotope": "139La", "quadrupole_coupling_size_MHz": 6.06, "highest_NQR_line_MHz": 1.18}, "Pd": {"Vzz_1e21_V_per_m2": -13.6, "asymmetry": 0.47, "isotope": "105Pd", "quadrupole_coupling_size_MHz": 218, "highest_NQR_line_MHz": 62.8}, "Pt1": {"Vzz_1e21_V_per_m2": -24.4, "asymmetry": 0.56, "Vzz_axis": "at right angles to c"}, "Pt2": {"Vzz_1e21_V_per_m2": -12.3, "asymmetry": 0.23, "Vzz_axis": "at right angles to c"}, "Sb": {"Vzz_1e21_V_per_m2": 13.3, "asymmetry": 0.0, "isotope": "121Sb", "quadrupole_coupling_size_MHz": 175, "highest_NQR_line_MHz": 52.4}}}, "structure": {"cell": {"a": 9.677, "c": 4.098}, "sites": [["La", "4g", 0.1716, 0.6716, 0], ["Pd", "4g", 0.3718, 0.8718, 0], ["Pt", "2c", 0, 0.5, 0.5], ["Pt", "8j", 0.0579, 0.206, 0.5], ["Sb", "2a", 0, 0, 0]], "relaxed_in": "r²SCAN", "starting_structure": "a calculated one from the Alexandria database"}, "ground_state": {"method": "r²SCAN", "program": "our DFT code", "energy_above_hull_meV_per_atom": 64, "magnetic_order": "none"}, "notes_on_the_results": {"notes": ["By Löwdin's projections in our DFT code, Pt1's d orbitals hold 9.03 electrons, and dxy + dx²−y² − (dxz + dyz)/2 − dz² is +0.07, with z along the axis of Vzz; Pt2's d orbitals hold 9.10 electrons, and dxy + dx²−y² − (dxz + dyz)/2 − dz² is +0.05, with z along the axis of Vzz. These counts move charge from anions to cations, so they compare only between sites with like neighbours, and to about 0.03 electron. A positive imbalance makes Vzz more positive, but uneven p orbitals, which aren't counted, often outweigh it.", "The gradient at Pd, Pt1 and Pt2 is what is left of large parts that cancel. In our repeats of gradients over 0.3 × 10²¹ V/m² that passed our other checks, our DFT code's and VASP's sizes differed by over a quarter at 3 of 36 sites of Pd.", "At La, Pd and Sb, a coarser mesh of k-points may change the gradient by up to a quarter, or by 0.04 × 10²¹ V/m² where it is small.", "We haven't compared a gradient at Pt1 and Pt2 with measurement, so the known error doesn't cover it.", "Where the asymmetry is near 1, Vzz's sign and axis say little."]}, "run_times": {"this_property": ["Our DFT code, r²SCAN single point with electric field gradients (20 atoms, 500 k-points): 2.4 min on 4 vCPUs (Intel Xeon).", "Our DFT code, r²SCAN single point with electric field gradients on a coarser k-mesh as a check (20 atoms, 224 k-points): 33 s on 4 vCPUs (AMD EPYC).", "Our DFT code, r²SCAN single point (20 atoms, 224 k-points): 34 s on 16 vCPUs (Intel Xeon).", "Together these used 21 vCPU-minutes."]}}